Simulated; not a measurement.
{"formula": "Li2O2", "space_group": "P4_2/mnm", "property": "spin–orbit splittings at the band edges", "method": {"name": "r²SCAN with spin–orbit coupling", "program": "dft", "known_error": "In our tests on 11 semiconductors with no atom heavier than tellurium, r²SCAN's split-off energies were typically 5% under the measured ones (in Carrier and Wei, arXiv:cond-mat/0403409), while its gaps are usually too narrow, and its spin splittings have had only one test against measurement (Sakano et al., arXiv:1205.3005)."}, "notes": ["The bands, and so the gap, were made self-consistent with spin–orbit coupling, with no atom moved.", "The crystal has an inversion, which with time reversal keeps every level twofold, so no band's spins are split.", "The remaining notes are on the crystal's structure and ground state.", "The gap in r²SCAN is typically 20 to 30% too narrow, by our tests."], "caution": "The crystal's structure or ground state is in some doubt; see the notes after the results.", "structure": {"cell": {"a": 4.729, "c": 3.437}, "sites": [["Li", "4f", 0.2365, 0.2365, 0], ["O", "4g", 0.3871, 0.6129, 0]], "relaxed_in": "r²SCAN", "starting_structure": "a calculated one from the Alexandria database"}, "values": {"r²SCAN_gap_without_the_coupling_eV": 3.85, "r²SCAN_gap_with_the_coupling_eV": 3.85, "valence_top_at": "Γ", "conduction_bottom_at": "A", "valence_spin_splitting_meV": 0, "valence_spin_splitting_coefficient_α_eV_Å": 0, "conduction_spin_splitting_meV": 0, "conduction_spin_splitting_coefficient_α_eV_Å": 0}, "measured": ["Measured on Li2O2 (P63/mmc): optical gap 3.0 eV (powder, 295 K, UV/Vis diffuse reflectance)."], "ground_state": {"method": "r²SCAN", "program": "dft", "energy_above_hull_meV_per_atom": 46, "magnetic_order": "none"}, "notes_on_the_results": {"notes": ["Without the coupling, neither edge is a threefold level that lies clear of the other bands, so no split-off energy is given.", "The remaining notes are on the crystal's structure and ground state.", "The crystal lies 46 meV per atom above another structure of this formula, one from the Materials Project in space group P6_3/mmc."]}, "run_times": {"this_property": ["r²SCAN+SOC single point with band energies (8 atoms, 175 k-points, with a search for the band edges over many further k-points): 4 s on 16 vCPUs (AMD EPYC)."]}}